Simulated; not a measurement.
{"formula": "SeO2", "space_group": "P4_2/mbc", "property": "Seebeck coefficient against doping and temperature", "of": {"carriers": "holes"}, "method": {"name": "Boltzmann equation at a constant relaxation time, on r²SCAN's bands with spin–orbit coupling and without rVV10", "program": "The DFT code and BoltzTraP2 26.3.1", "known_error": "In our only tests with gaps over 1 eV in r²SCAN, on three oxides and TiCoSb, whose gaps reach 2.2 eV, it fell short of all 14 measured coefficients, typically by a third. Our checks add no k-points between the lines that a note describes, so a value can occasionally be off by several times what they show, above all where many bands cross near an edge, as in a supercell."}, "notes": ["Each mass is that of one parabolic band with as many holes and the same conductivity or Seebeck coefficient.", "The values without an axis are for grains of all orientations side by side.", "While one sign of carrier conducts, the coefficient depends on how the relaxation time changes with energy, and not on its length. The second set of values has scattering in proportion to the density of states, which in doped crystals missed measurements by more, nearly always falling short, and sometimes had the wrong sign.", "Doping only moves the Fermi level in the static crystal's bands, which is crude at 10²¹ per cm³. Phonon drag and polarons are left out, and whether the crystal can be so doped or so heated isn't calculated.", "The remaining notes are on the crystal's structure and ground state.", "The gap in r²SCAN+rVV10 is typically 20 to 30% too narrow, by our tests."], "caution": "Some of these results are doubtful; see the notes after them.", "structure": {"cell": {"a": 8.283, "c": 5.065}, "sites": [["Se", "8h", 0.1352, 0.207, 0], ["O", "8g", 0.3622, 0.8622, 0.25], ["O", "8h", 0.0586, 0.8278, 0]], "relaxed_in": "r²SCAN+rVV10", "starting_structure": "a measured one from the Crystallography Open Database"}, "values": {"net_doping_per_cm3": [1e+18, 1e+19, 1e+20, 1e+21], "seebeck_coefficient_microvolt_per_K": {"300 K": [623, 425, 234, 85], "600 K": [722, 524, 328, 151], "900 K": [779, 581, 384, 196]}, "seebeck_coefficient_with_scattering_by_density_of_states_microvolt_per_K": {"300 K": [569, 371, 181, 38], "600 K": [656, 457, 262, 85], "900 K": [710, 512, 315, 128]}, "seebeck_coefficient_by_axis_microvolt_per_K": {"a": {"300 K": [627, 430, 238, 91], "600 K": [731, 533, 337, 161], "900 K": [789, 591, 394, 205]}, "c": {"300 K": [612, 414, 222, 66], "600 K": [694, 495, 299, 115], "900 K": [742, 543, 346, 155]}}, "conductivity_over_relaxation_time_1e18_per_ohm_m_s": {"300 K": [0.016, 0.16, 1.6, 14], "600 K": [0.014, 0.14, 1.4, 12], "900 K": [0.011, 0.11, 1.1, 10]}, "conductivity_over_relaxation_time_by_axis_1e18_per_ohm_m_s": {"a": {"300 K": [0.017, 0.17, 1.7, 16], "600 K": [0.016, 0.16, 1.5, 14], "900 K": [0.013, 0.13, 1.3, 12]}, "c": {"300 K": [0.014, 0.14, 1.3, 9.8], "600 K": [0.01, 0.1, 0.97, 7.5], "900 K": [0.0069, 0.069, 0.68, 5.5]}}, "fermi_level_below_the_valence_band_top_eV": {"300 K": [-0.12, -0.06, 0.0, 0.12], "600 K": [-0.31, -0.19, -0.06, 0.09], "900 K": [-0.52, -0.34, -0.16, 0.04]}, "conductivity_mass_in_electron_masses": {"300 K": [1.7, 1.7, 1.8, 2.0], "600 K": [2.1, 2.1, 2.1, 2.4], "900 K": [2.5, 2.5, 2.6, 2.8]}, "seebeck_mass_in_electron_masses": {"300 K": [2.7, 2.7, 2.8, 3.0], "600 K": [2.9, 2.9, 3.0, 3.1], "900 K": [3.0, 3.0, 3.1, 3.1]}, "highest_power_factor_over_relaxation_time_1e10_W_per_m_K2_s": {"300 K": 11, "600 K": 27, "900 K": 38}, "doping_at_that_power_factor_per_cm3": {"300 K": 4e+20, "600 K": 1e+21, "900 K": 1e+21}, "seebeck_coefficient_at_that_power_factor_microvolt_per_K": {"300 K": 130, "600 K": 151, "900 K": 196}, "gap_of_these_bands_eV": 4.04}, "ground_state": {"method": "r²SCAN+rVV10", "program": "dft", "energy_above_hull_meV_per_atom": 0, "magnetic_order": "none"}, "notes_on_the_results": {"notes": ["The bands have a gap of 4.04 eV, against a gap of 4.05 eV without spin–orbit coupling.", "Within 0.3 eV of their top, the valence bands have maxima at Z (one valley, shared by 2 bands) and at a point near k = (0.33, 0.02, 0.5) (4 valleys, 0.25 eV lower). Here k is in the reciprocal axes of the conventional cell. Valleys with a barrier of under 15 meV between them count as one. Where two bands cross, the interpolation can make the crossing look like a valley.", "The sums count the calculated bands' states within 1.2 eV of the band edges, with BoltzTraP2's limit on the Fermi function's argument (fd._FD_XMAX) set to 60. For the second set, our script finds the mean squared velocity at each energy in bins of 0.005 meV, on up to eight randomly shifted k-meshes.", "BoltzTraP2 interpolated the bands from 261 k-points that symmetry leaves distinct, and misses further points near the edges by about 2 meV. The crystal's lattice planes lie up to 8.3 Å apart, so each k-point near a band edge was put on a line of 16 across the zone, at right angles to those planes. As a check, the sums were repeated with lines of half as many, with other random shifts. That changes the given tables of Seebeck coefficients and conductivities by 4% or less, with a coefficient's size taken as at least 86 μV/K and at most 500.", "The highest power factor is sought among the dopings of 10¹⁷ to 10²¹ per cm³ that give the coefficient the carriers' own sign, and leave the Fermi level within 0.5 eV of the gap. At 600 and 900 K it is still rising at one of those limits."]}, "run_times": {"this_property": ["r²SCAN single point, 2 runs (24 atoms): 8 s (24 k-points) and 16 s (128 k-points) on 4 vCPUs.", "r²SCAN single point with band energies (24 atoms, 24 k-points, bands at 38 k-points): 5 s on 16 vCPUs (AMD EPYC).", "r²SCAN single point with band energies (24 atoms, 24 k-points, bands at 10 k-points): 12 s on 4 vCPUs (AMD EPYC).", "r²SCAN+SOC single point with band energies, 5 runs (24 atoms, 24 k-points): from 23 s (bands at 24 k-points) to 2.4 min (bands at 92 k-points) on 16 vCPUs, summing to 6.2 min.", "BoltzTraP2, band interpolation and Boltzmann transport, 2 runs (24 atoms, 25 bands): 20 s (137 irreducible k-points) and 22 s (261 irreducible k-points) on 4 vCPUs (AMD EPYC).", "BoltzTraP2, band interpolation and search for valleys (24 atoms, 25 bands, 83 irreducible k-points): 3 s on 4 vCPUs (AMD EPYC).", "Together these used 1.8 vCPU-hours."]}}